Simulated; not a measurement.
{"formula": "HfCo", "space_group": "Pm-3m", "property": "an error bar on a formation energy", "method": {"name": "BEEF-vdW's ensemble, starting from the crystal as relaxed in r²SCAN", "program": "VASP 6.6.1", "settings": {"compare": "elements"}, "run_in": "BEEF-vdW", "as_run": ["Energies in BEEF-vdW, by VASP. Each spread is one standard deviation over its ensemble of functionals, with the structures and densities held.", "The crystal was relaxed again in BEEF-vdW, from its ground state's magnetic order, and its volume fell by 1.3% and it lost its moments."], "by_quantity": ["formation energy: BEEF-vdW, with its ensemble's spread"], "in_general": "The crystal, its elements and competing phases are relaxed in BEEF-vdW, which has an ensemble of variants (Wellendorff et al., 2012). All variants are GGAs with the same dispersion, so their spread misses shared errors. Of our 124 nonmagnetic compounds, 65% had a measured enthalpy within one spread. BEEF-vdW's formation enthalpies averaged 0.18 eV per atom too shallow for insulators, 0.12 for carbides, nitrides and borides, and about right for intermetallics. VASP gives the energies, their parts, forces and stresses, and ASE makes the ensemble's members from the parts. Our own scripts step the structures to their minima, take differences between phases, and work out the members' spread and shares."}, "notes": ["Energies in BEEF-vdW, by VASP. Each spread is one standard deviation over its ensemble of functionals, with the structures and densities held.", "It wasn't set against any competing phase.", "All the ensemble's functionals are GGAs, so its spread leaves out what a U or exact exchange would do to d or f electrons with moments. Our 124 test compounds had no moments."], "structure": {"cell": {"a": 3.169}, "sites": [["Hf", "1a", 0, 0, 0], ["Co", "1b", 0.5, 0.5, 0.5]], "relaxed_in": "r²SCAN", "starting_structure": "a measured one from the Crystallography Open Database"}, "values": {"formation_energy_in_BEEF-vdW_in_eV_per_atom": -0.356, "spread_of_the_formation_energy_over_BEEF-vdW's_ensemble_in_eV_per_atom": 0.055}, "notes_on_the_results": {"notes": ["The crystal was relaxed again in BEEF-vdW, from its ground state's magnetic order, and its volume fell by 1.3% and it lost its moments.", "Formation energy: −0.356 eV per atom, with a spread of 0.055, from hcp Hf (space group P6_3/mmc) and ferromagnetic hcp Co (space group P6_3/mmc)."], "on_the_method": {"uncertainty_of_the_calculation": {"formation energy": "0.06 eV per atom"}}}, "run_times": {"this_calculation": ["VASP, BEEF-vdW single point (2 atoms, 128 k-points, spin-polarised, light settings): 28 s on 16 vCPUs (AMD EPYC).", "The learned potential PET-OMat, finite-difference Hessian to precondition DFT's relaxation, 4 runs (2 atoms): 7 to 9 s each on 4 vCPUs (AMD EPYC), summing to 33 s.", "VASP, BEEF-vdW relaxation, 4 runs (2 atoms): from 56 s (3,456 k-points, 3 steps) to 4.3 min (3,456 k-points, spin-polarised, 4 steps) on 16 vCPUs, summing to 8.8 min.", "VASP, BEEF-vdW single point with its error ensemble, 3 runs (2 atoms): from 38 s (3,456 k-points) to 77 s (3,179 k-points) on 16 vCPUs (AMD EPYC), summing to 3.0 min.", "Together these used 3.3 vCPU-hours."]}}